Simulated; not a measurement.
{"formula": "Li2AuNpO6", "space_group": "C2/m", "property": "relaxed structure and formation energy", "method": {"name": "r²SCAN", "program": "dft", "known_error": "On compounds of Pa to Cm in our tests, with or without rVV10, it missed over 50 measured formation enthalpies by 0.07 to 0.08 eV per atom and 147 volumes by 2.2% on average."}, "notes": ["A learned potential took the relaxation's first steps, and DFT finished it. No distortion of lower symmetry was looked for, except any that an order of spins or orbitals brings, so the crystal may be unstable against one.", "The values with spin–orbit coupling rest on a further run, with no atom moved. All the others leave it out. With Pa to Cm we haven't tested the coupling's effect on the formation energy against measurement, and it can differ much between functionals and between programs.", "The hull is built from a list of measured and predicted phases of these elements, in the same method. Most of those were relaxed by a learned potential and then loosely by DFT, which in a few left the potential's cell as it was.", "In our tests the cohesive energies of 22 transition metals missed by 0.4 eV per atom on average, and a compound carries its elements' errors in proportion.", "In our tests the cohesive energies of Th to Cm missed by up to 1 eV per atom.", "A label such as O1 counts that element's sites, in the structure's order.", "The formation energy is relative to bcc Li, fcc Au, α-Np and O₂ molecules.", "Our list of phases has no other structure of this formula, so none was compared.", "Neptunium has no stable isotope, so this crystal is radioactive.", "Where empty 5f levels set the gap, that in r²SCAN can be far narrower than a hybrid functional's, and we haven't tested it against measurement.", "With spin–orbit coupling a gap in r²SCAN is usually too narrow, so it needn't be nearer the real one than the gap without."], "values": {"formation_energy_eV_per_atom": -1.955, "energy_above_hull_meV_per_atom": 28, "cohesive_energy_eV_per_atom": 4.75, "band_gap_eV": 0.73, "gap_is_direct": false, "least_direct_gap_eV": 0.8, "density_g_per_cm3": 7.17, "volume_Å3_per_atom": 12.6, "magnetic_order": "none", "formation_energy_with_spin_orbit_eV_per_atom": -2.001, "band_gap_with_spin_orbit_eV": 0.61, "least_direct_gap_with_spin_orbit_eV": 0.61, "dimensions_of_bonding": 3, "is_polar": false, "nearest_neighbours_Å": {"Np–O": 1.81, "Li–O": 1.96, "Au–O": 1.98}, "neighbours": {"Li": "5 O (1 at 1.96, 2 at 2.06 and 2 at 2.13 Å) [LiO₅ square pyramid]", "Au": "4 O at 1.98 Å [AuO₄ square, angles 84 to 96°]", "Np": "6 O (2 at 1.81 and 4 at 2.14 Å, the nearest two 180° apart) [NpO₆ octahedron, uneven bonds, angles 83 to 97°]", "O1": "1 Np at 1.81 Å and 1 Li at 1.96 Å", "O2": "1 Au at 1.98 Å, 2 Li at 2.06 and 2.13 Å and 1 Np at 2.14 Å"}, "shortest_distances_of_other_pairs_Å": {"Li–Au": 2.91, "Li–Li": 3.07, "Li–Np": 3.13, "Au–Np": 3.7}, "lowest_mixture_of_other_formulas": [{"formula": "Li2NpO4", "space_group": "Pnma", "share_of_atoms": 0.7, "formation_energy_eV_per_atom": -2.779, "structure_is_by_analogy": true}, {"formula": "Au2O3", "space_group": "Fdd2", "share_of_atoms": 0.25, "formation_energy_eV_per_atom": -0.144, "structure_is_from": "the Materials Project"}, {"formula": "O2", "space_group": "C2/m", "share_of_atoms": 0.05, "formation_energy_eV_per_atom": -0.028, "structure_is_from": "the Materials Project"}], "energy_above_that_mixture_meV_per_atom": 28}, "structure": {"cell": {"a": 10.044, "b": 5.486, "c": 4.953, "beta": 112.61}, "sites": [["Li", "4i", 0.2593, 0, 0.8696], ["Au", "2a", 0, 0, 0], ["Np", "2d", 0, 0.5, 0.5], ["O", "4i", 0.332, 0, 0.5552], ["O", "8j", 0.0979, 0.2411, 0.8418]], "relaxed_in": "r²SCAN", "before_relaxation": {"source": "a calculated one from the Alexandria database", "space_group": "C2/m", "cell": {"a": 10.259, "b": 5.548, "c": 5.005, "beta": 112.75}, "sites": [["Li", "4i", 0.2588, 0, 0.867], ["Au", "2a", 0, 0, 0], ["Np", "2d", 0, 0.5, 0.5], ["O", "4i", 0.3321, 0, 0.5533], ["O", "8j", 0.0972, 0.2417, 0.8387]]}}, "notes_on_the_results": {"notes": ["Through its 5 O, Li shares edges with 2 Li, 1 Au and 1 Np, and corners with 2 Au and 3 Np. Through its 4 O, Au shares edges with 2 Li, and corners with 4 Li and 4 Np. Through its 6 O, Np shares edges with 2 Li, and corners with 6 Li and 4 Au.", "No moments survive from a start with parallel spins.", "The band gap is indirect, from the zone-boundary point k = (0.5, 0.5, 0) to the zone-boundary point k = (1, 0, −0.5). The least direct gap lies at the zone-boundary point k = (1, 0, −0.5). Here k is in the reciprocal axes of the conventional cell.", "Spin–orbit coupling changes the gap by at most a third, and on average narrows the direct gaps by under a third of the least one, so the bands are taken not to be inverted by it."]}, "run_times": {"relaxation_and_ground_state": ["The learned potential PET-OMat, first guess at the structure, which DFT may not use (10 atoms): 9 s on 4 vCPUs (AMD EPYC).", "r²SCAN single point, 4 runs (10 atoms): from 11 s (100 k-points) to 64 s (336 k-points) on 4 vCPUs (Intel Xeon), summing to 2.4 min.", "r²SCAN single point (10 atoms, 72 k-points, spin-polarised): 26 s on 16 vCPUs (Intel Xeon).", "r²SCAN relaxation (10 atoms, 147 k-points, 6 steps): 25 s on 16 vCPUs (Intel Xeon).", "r²SCAN single point with band energies (10 atoms, 180 k-points, bands at 273 k-points): 20 s on 16 vCPUs (Intel Xeon).", "r²SCAN single point with band energies, 2 runs (10 atoms, 180 k-points): 20 s (bands at 37 k-points) and 31 s (bands at 39 k-points) on 4 vCPUs (Intel Xeon).", "r²SCAN+SOC single point with band energies, 2 runs (10 atoms, 100 k-points): 24 s (bands at 11 k-points) and 2.1 min (with a search for the band edges over many further k-points) on 16 vCPUs (Intel Xeon).", "Together these used 73 vCPU-minutes."]}}